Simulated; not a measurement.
{"material": "amorphous Ge₃₄Te₅₃Se₁₃", "nominal_atomic_percent": {"Ge": 34.0, "Se": 13.0, "Te": 53.0}, "how_its_cells_were_made": "A learned potential (a NEP) cooled 6 melts of about 100 atoms (starting temperature 1200 K) at 0.7 K/ps, under 0.3 GPa, and another, PET-MAD, annealed them. VASP, in r²SCAN+rVV10 without spin, then relaxed each glass's atoms and volume at 0 K. The melts were cooled under a load, which was chosen to bring six trial glasses near their measured densities. So fast a quench leaves more disorder than a real glass has, and the composition may really crystallise or unmix.", "cell": "Number 6 of 6. One cell's values scatter about the glass's.", "atoms_in_the_cell": {"Ge": 34, "Se": 13, "Te": 53}, "structure": {"method": "A learned potential's quench, last relaxed in r²SCAN+rVV10 by our DFT code.", "cubic_cell_side_angstrom": 14.8, "positions_angstrom": {"Ge": [[6.7, 10.67, 13.12], [1.37, 6.78, 13.72], [8.12, 0.25, 3.79], [7.13, 9.35, 4.89], [12.16, 14.58, 7.61], [9.63, 13.0, 13.51], [9.07, 8.58, 7.81], [1.07, 0.56, 9.03], [14.26, 4.05, 1.57], [2.35, 2.46, 3.08], [6.16, 6.23, 11.79], [1.17, 8.3, 8.6], [7.84, 13.74, 0.23], [14.19, 12.29, 0.01], [2.99, 13.77, 8.82], [7.96, 11.02, 10.95], [11.18, 6.27, 11.38], [10.71, 2.83, 3.82], [4.88, 2.58, 9.29], [10.01, 8.92, 4.14], [2.03, 0.28, 0.07], [1.3, 4.47, 10.67], [2.55, 12.24, 2.74], [13.91, 9.16, 12.23], [5.96, 11.81, 3.92], [5.2, 6.34, 6.48], [8.28, 6.02, 3.2], [11.34, 3.68, 7.63], [4.65, 14.73, 5.2], [4.06, 10.12, 10.58], [6.79, 2.05, 2.46], [7.41, 4.77, 9.11], [3.49, 8.71, 4.25], [12.49, 10.93, 7.16]], "Se": [[14.14, 5.64, 13.23], [10.34, 7.0, 2.53], [8.38, 3.6, 3.79], [3.2, 8.01, 9.79], [4.68, 13.79, 2.92], [4.81, 9.28, 12.73], [1.32, 9.1, 13.06], [8.27, 10.6, 6.62], [11.8, 4.31, 5.36], [6.24, 6.81, 9.33], [1.33, 0.36, 2.38], [13.21, 11.7, 4.85], [10.46, 0.51, 4.29]], "Te": [[6.4, 6.09, 1.38], [13.46, 4.32, 9.15], [13.68, 8.09, 9.89], [10.48, 10.56, 14.04], [4.79, 9.12, 6.45], [13.14, 11.65, 12.44], [1.17, 10.55, 7.24], [2.84, 4.43, 8.43], [3.15, 5.29, 12.53], [4.23, 2.47, 4.93], [2.07, 12.42, 14.67], [0.74, 1.96, 6.84], [0.18, 1.32, 13.27], [13.01, 14.59, 0.87], [2.05, 1.89, 11.21], [5.63, 12.93, 13.91], [1.04, 6.3, 6.98], [12.49, 7.53, 13.77], [6.68, 3.09, 7.32], [12.61, 2.5, 11.02], [4.2, 6.22, 3.91], [3.07, 12.95, 6.28], [4.41, 10.18, 2.21], [7.06, 14.25, 6.07], [2.09, 11.88, 10.46], [13.9, 0.04, 5.69], [10.99, 3.99, 12.79], [6.67, 3.43, 11.25], [8.89, 13.47, 11.07], [11.6, 14.66, 13.32], [11.51, 8.49, 6.4], [10.0, 9.55, 10.26], [3.05, 3.61, 0.83], [1.02, 9.59, 4.64], [8.27, 5.09, 14.33], [8.22, 1.48, 0.2], [11.71, 3.09, 1.48], [8.3, 12.64, 2.6], [8.0, 9.71, 0.35], [6.1, 10.88, 9.13], [7.94, 6.77, 5.7], [10.43, 12.71, 7.16], [5.27, 14.72, 9.59], [10.19, 1.45, 8.09], [4.38, 1.38, 14.65], [0.39, 3.71, 4.12], [8.78, 7.15, 12.38], [13.7, 14.1, 9.7], [14.02, 10.07, 1.37], [11.81, 10.82, 2.91], [1.69, 6.82, 1.53], [9.87, 5.54, 8.82], [13.87, 6.62, 2.35]]}}, "density": {"method": "The volume that VASP's r²SCAN+rVV10 gave after the learned potential's quench.", "known_error": "It was about 4% under the measured density in 32 chalcogenide glasses and films.", "g_per_cm3": 5.25}, "thermal_conductivity": {"method": "Calculated by the harmonic theory of Allen and Feldman, in r²SCAN+rVV10 without spin, by our plane-wave PAW DFT code. That relaxed the cell's atoms again at its volume, to 0.003 eV/Å, and found its force constants by perturbation theory, at 300 eV and Γ. They were interpolated to 4×4×4 wavevectors, with the long-ranged forces of the Born charges. A mode's diffusivity sums its couplings to the others by the heat flux, and we gave that sum's delta function a Gaussian's standard deviation of 0.3 meV, which is four spacings of the lower half of the modes. The modes have Bose–Einstein statistics, and the structure is frozen at every temperature. Anharmonicity, the long free paths of sound waves, any electrons' heat and a film's interfaces are left out.", "known_error": "It usually reads low, and it failed its check on changes. For about 35 chalcogenide glasses and films at room temperature, it gave a median of about 0.75 of the measured value, and 0.6 to 1.15 for eight in ten. Most bulk selenides read about 0.7, as did Ge₂Sb₂Te₅, the best-measured film, while one laboratory's films and two Te-rich glasses mostly read high. It followed the changes among bulk Ge–Ga–Se glasses, but among like tellurides it did worse than assuming none. Other temperatures are unchecked, and many such glasses soften or crystallise below 600 K.", "at_300_k_w_per_m_k": 0.141, "along_x_y_and_z_at_300_k_w_per_m_k": [0.141, 0.142, 0.14], "by_temperature_w_per_m_k": {"100 K": 0.132, "150 K": 0.137, "200 K": 0.139, "250 K": 0.14, "300 K": 0.141, "400 K": 0.142, "500 K": 0.142, "600 K": 0.142}}, "dielectric_response": {"method": "Perturbation theory in r²SCAN+rVV10 by our DFT code, on one shifted k-point, with the ions' part from the harmonic modes at Γ. One soft mode can dominate that part in a cell.", "known_error": "These weren't checked against measurements, and defect levels in a quenched cell's gap can inflate them. In 99 chalcogenide cells the electronic constant was a median 6% above that of a method in VASP, and the static one 9%. In this cell, the program warned that the k-points may be too few for this response.", "electronic_dielectric_constant": 14.5, "static_dielectric_constant": 24.1, "mean_born_charges_e": {"Ge": 2.16, "Se": -1.94, "Te": -0.91}}, "run_times": ["r²SCAN+rVV10 relaxation, perturbation theory with a field and Allen–Feldman sums in our DFT code (100 atoms): 2,650 s on 16 vCPUs (AMD EPYC)."]}